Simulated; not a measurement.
{"formula": "BaRu2BP", "space_group": "I4mm", "property": "plasma frequency and Fermi velocity", "method": {"name": "r²SCAN", "program": "The DFT code and BoltzTraP2 26.3.1", "known_error": "In our tests on 28 metals, its plasma frequencies missed the measured ones by 13% in the median and were mostly too high, most of all in the magnets Fe and FeSn, at 1.7 and 2.6 times the measured."}, "notes": ["BoltzTraP2 interpolated the bands from 187 irreducible k-points. The sums over the Fermi surface are at 300 K, without spin–orbit coupling. The plasma frequency is Drude's, unscreened. All electrons are taken to have one mean free path λ, which isn't calculated. Correlations that make electrons heavier are left out."], "structure": {"cell": {"a": 4.039, "c": 11.544}, "sites": [["Ba", "2a", 0, 0, 0], ["Ru", "4b", 0, 0.5, 0.2416], ["B", "2a", 0, 0, 0.6856], ["P", "2a", 0, 0, 0.3343]], "relaxed_in": "r²SCAN", "starting_structure": "a calculated one from the Open Quantum Materials Database"}, "values": {"plasma_frequency_eV": 2.69, "rms_fermi_velocity_1e5_m_per_s": 5.19, "resistivity_times_mean_free_path_1e-16_ohm_m2": 35.7, "lowest_plasma_frequency_eV": 2.08, "highest_plasma_frequency_eV": 2.95, "resistivity_times_mean_free_path_along_best_axis_1e-16_ohm_m2": 29.8, "resistivity_times_mean_free_path_along_worst_axis_1e-16_ohm_m2": 59.0}, "ground_state": {"method": "r²SCAN", "program": "dft", "energy_above_hull_meV_per_atom": 0, "magnetic_order": "none"}, "notes_on_the_results": {"notes": ["The plasma frequency is 2.95 eV in the ab plane and 2.08 along c, with a root mean square of 2.69. On their own k-mesh, these sums have 0.19 states per eV and atom at the Fermi level.", "The resistivity times λ is 29.8 × 10⁻¹⁶ Ω m² in the ab plane and 59.0 along c, with a harmonic mean of 35.7."]}, "run_times": {"this_property": ["r²SCAN single point with band energies, 3 runs (5 atoms, 512 k-points): from 15 s (bands at 87 k-points) to 60 s (bands at 320 k-points) on 4 vCPUs, summing to 98 s.", "BoltzTraP2, band interpolation and Boltzmann transport, 2 runs (5 atoms, 5 bands): 3 s (187 irreducible k-points) and 5 s (87 irreducible k-points) on 4 vCPUs (AMD EPYC).", "Together these used 7.1 vCPU-minutes."]}}